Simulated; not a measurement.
{"formula": "MgNi4Cu", "space_group": "F-43m", "property": "plasma frequency and Fermi velocity", "method": {"name": "r²SCAN", "program": "The DFT code and BoltzTraP2 26.3.1", "known_error": "In our tests on 28 metals, its plasma frequencies missed the measured ones by 13% in the median and were mostly too high, most of all in the magnets Fe and FeSn, at 1.7 and 2.6 times the measured."}, "notes": ["BoltzTraP2 interpolated the bands from 256 irreducible k-points. The sums over the Fermi surface are at 300 K, without spin–orbit coupling. The plasma frequency is Drude's, unscreened. All electrons are taken to have one mean free path λ, which isn't calculated. Correlations that make electrons heavier are left out.", "These are the figures of the magnetic order that is given, and can change much with that order."], "caution": "The crystal's structure or ground state is in some doubt; see the notes after the results.", "structure": {"cell": {"a": 6.607}, "sites": [["Mg", "4a", 0, 0, 0], ["Ni", "16e", 0.6247, 0.6247, 0.6247], ["Cu", "4c", 0.25, 0.25, 0.25]], "relaxed_in": "r²SCAN", "starting_structure": "a calculated one from the Alexandria database"}, "values": {"plasma_frequency_eV": 4.48, "rms_fermi_velocity_1e5_m_per_s": 3.93, "resistivity_times_mean_free_path_1e-16_ohm_m2": 10.5, "spin_polarisation_of_current_percent": 8}, "ground_state": {"method": "r²SCAN", "program": "dft", "energy_above_hull_meV_per_atom": 87, "magnetic_order": "ferromagnetic", "kind_of_order_is_decided_in_this_method": false}, "notes_on_the_results": {"notes": ["The mean plasma frequency is 3.29 eV for the majority spin and 3.03 eV for the minority spin, which add in squares. In these sums the two spins have 0.23 and 0.37 states per eV and atom, with root-mean-square velocities of 4.69 and 3.39 × 10⁵ m/s. With one relaxation time, the current's spin polarisation is 8%, in favour of the majority spin.", "The remaining notes are on the crystal's structure and ground state.", "The magnetic order is undecided, since the lowest states are too close to rank with confidence. DFT often gives a metal weak moments that the real one lacks, so this one's may not be real."]}, "run_times": {"this_property": ["r²SCAN single point with band energies, 2 runs (6 atoms, 11×11×11 k-mesh, spin-polarised): 16 s (bands at 45 k-points) and 24 s (bands at 104 k-points) on 4 vCPUs (AMD EPYC).", "r²SCAN single point with band energies, 3 runs (6 atoms, 11×11×11 k-mesh, spin-polarised): from 13 s (bands at 256 k-points) to 21 s (bands at 320 k-points) on 16 vCPUs, summing to 52 s.", "BoltzTraP2, band interpolation and Boltzmann transport, 3 runs (6 atoms, 14 bands): from 16 s (104 irreducible k-points) to 20 s (45 irreducible k-points) on 4 vCPUs (Intel Xeon), summing to 52 s.", "Together these used 20 vCPU-minutes."]}}